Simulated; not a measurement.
{"formula": "SrLa4Mg5", "space_group": "P4/mmm", "property": "plasma frequency and Fermi velocity", "method": {"name": "r²SCAN", "program": "The DFT code and BoltzTraP2 26.3.1", "known_error": "In our tests on 28 metals, its plasma frequencies missed the measured ones by 13% in the median and were mostly too high, most of all in the magnets Fe and FeSn, at 1.7 and 2.6 times the measured."}, "notes": ["BoltzTraP2 interpolated the bands from 180 irreducible k-points. The sums over the Fermi surface are at 300 K, without spin–orbit coupling. The plasma frequency is Drude's, unscreened. All electrons are taken to have one mean free path λ, which isn't calculated. Correlations that make electrons heavier are left out.", "These are the figures of the magnetic order that is given, and can change much with that order."], "caution": "The crystal's structure or ground state is in some doubt; see the notes after the results.", "structure": {"cell": {"a": 4.025, "c": 20.12}, "sites": [["Sr", "1a", 0, 0, 0], ["La", "2g", 0, 0, 0.2084], ["La", "2g", 0, 0, 0.4016], ["Mg", "1d", 0.5, 0.5, 0.5], ["Mg", "2h", 0.5, 0.5, 0.1116], ["Mg", "2h", 0.5, 0.5, 0.3047]], "relaxed_in": "r²SCAN", "starting_structure": "a calculated one from the Alexandria database"}, "values": {"plasma_frequency_eV": 2.64, "rms_fermi_velocity_1e5_m_per_s": 3.21, "resistivity_times_mean_free_path_1e-16_ohm_m2": 26.5, "lowest_plasma_frequency_eV": 2.48, "highest_plasma_frequency_eV": 2.71, "resistivity_times_mean_free_path_along_best_axis_1e-16_ohm_m2": 24.2, "resistivity_times_mean_free_path_along_worst_axis_1e-16_ohm_m2": 32.4, "spin_polarisation_of_current_percent": -2}, "ground_state": {"method": "r²SCAN", "program": "dft", "energy_above_hull_meV_per_atom": 13, "magnetic_order": "ferrimagnetic", "kind_of_order_is_decided_in_this_method": false}, "notes_on_the_results": {"notes": ["The plasma frequency is 2.71 eV in the ab plane and 2.48 along c, with a root mean square of 2.64.", "The resistivity times λ is 24.2 × 10⁻¹⁶ Ω m² in the ab plane and 32.4 along c, with a harmonic mean of 26.5.", "The mean plasma frequency is 1.85 eV for the majority spin and 1.88 eV for the minority spin, which add in squares. In these sums the two spins have 0.55 and 0.29 states per eV and atom, with root-mean-square velocities of 2.78 and 3.90 × 10⁵ m/s. With one relaxation time, the current's spin polarisation is 2%, in favour of the minority spin.", "The remaining notes are on the crystal's structure and ground state.", "The magnetic order is undecided, since the lowest states are too close to rank with confidence. DFT often gives a metal weak moments that the real one lacks, so this one's may not be real."]}, "run_times": {"this_property": ["r²SCAN single point with band energies, 5 runs (10 atoms, 288 k-points, spin-polarised): from 23 s (bands at 40 k-points) to 66 s (bands at 320 k-points) on 16 vCPUs (AMD EPYC), summing to 4.1 min.", "BoltzTraP2, band interpolation and Boltzmann transport, 3 runs (10 atoms): from 6 s (19 bands, 40 irreducible k-points) to 6 s (21 bands, 180 irreducible k-points) on 4 vCPUs (AMD EPYC), summing to 18 s.", "Together these used 67 vCPU-minutes."]}}